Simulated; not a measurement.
{"series": "Guests making the same hops into vacancies of amorphous Ta₄₀W₃₅Si₂₅, in which only the guest changes", "guest": "K", "host": "amorphous Ta₄₀W₃₅Si₂₅", "what": "One K atom on a site of Ta or W, hopping into a vacancy of that site's element beside it. A real glass needn't diffuse by vacancies, which can close up, above all when it's warm.", "method": "Plane-wave PAW DFT in our DFT code, in neutral cells at the host's own lattice, with a Gaussian smearing of 0.1 eV and no vibrational terms. r²SCAN relaxed the atoms to about 0.025 eV/Å, and ran climbing-image elastic bands to 0.06, at the one k-point (¼, ¼, ¼) and without the program's default test that a top has only one unstable direction. Its energies are single points with a search for lower electronic states, on a shifted 2×2×2 mesh, with a smooth cutoff centred on 510 eV, and are extrapolated to no smearing. PBEsol and RPBE have the same structures, scaled to the host's volume in that functional, with no relaxation or search of their own, so a very low barrier can come out negative. They start from r²SCAN's state, or for a foreign guest from V to Ni afresh, with a moment on it.", "search": "The learned potential PET-MAD-S 1.6 tried 24 random vacancies, each with up to three of its nearest like atoms. 22 stayed open at both ends of a hop with a barrier, and each took its easiest such hop. r²SCAN ran 12 of them for the host's own atom, and these are among those that it confirmed. So they aren't a fair sample of all its sites, and probably favour that atom over a guest. A guest starts from that atom's band. The potential also relaxed three bowed paths for it, and r²SCAN ran the lowest that went another way, if that was about as low. Other neighbours' hops, and the vacancy's way back round the guest, weren't tried.", "definitions": "The substitution energy is that of exchanging a host atom for the guest, with both elements as reservoirs. It and the binding count from any lower state to which the host relaxed once its atom was put back (host_settled_by_eV). A vacancy's formation energy is against its own element too. The binding is positive where the guest makes the vacancy cheaper to form. The barrier is the path's top over its start. The activation over the host's own atom is the guest's barrier, less that atom's on the same hop and less the binding. An element's reference is its crystal, relaxed in each functional: body-centred cubic K; body-centred cubic Ta; body-centred cubic W. A rate is (kT/h) exp(−barrier/kT), with that prefactor assumed, for a guest that is already at the start. It ignores the hop back, and so is no rate of diffusion. Neighbours lie within 0.45 Å of the sum of the two covalent radii. Charges and volumes are Bader's, and are null where the program warned of unstable basins at or beside the guest, and for Be, whose charges proved erratic. Moments are Hirshfeld's, and in a host that is otherwise no magnet a small one on the cell alone may be an artefact. atoms_near lists those within 3.6 Å of the guest, by their x, y and z from it in Å. band is at the one k-point, and gives each image's distance of the guest from its start in Å, and its energy in eV. Of the other bands, an unfinished one was usually stopped as too high, so its top is no saddle, and one to no well ends under 0.05 eV below its top. band's_warnings are the program's own codes. estimated_change_at_a_relaxed_volume_eV comes from the pressures and the bulk modulus, and isn't included in any value.", "lab_check": "This sort of host hasn't been checked. In metallic glasses, changes between guests in the main method's mean activation over the host's own atom missed those in measured activation energies of diffusion by 105% of their size.", "known_errors": "Sites differ, and one guest's barriers in one host scatter by a median 60% of their mean. A missed path leaves a barrier too high. Twice as many bowed paths from another seed moved 48 barriers by a mean of 0.000 eV (0.0% of their mean size). Going from the one k-point to the mesh moved 1309 barriers of voids and vacancies by a mean of 0.05 eV (5% of their mean size), and a 3×3×3 mesh then moved 16 voids' barriers by a mean of 0.02 eV (1% of their mean size). VASP's r²SCAN, on the same structures, differed from 23 barriers by a mean of 0.005 eV (0.5% of their mean size). The test of a top's order left 13 voids' barriers unchanged, 12 of them in metallic glasses. Three more, in trial cells of nitrides, gave no comparison, as the repeat found a lower start. No larger cell was tried.", "the_host": {"cells": "3 periodic cells with no surface, chosen from four or five for a low energy and no strong Bragg peak, though so small a cell can be partly ordered or demixed. Learned potentials quenched them from the melt (NEP89, under 1 GPa, at about 4 and 60 K/ps). The learned PET-MAD-S 1.6 annealed each briefly and kept whichever of 570 or more local disturbances, swaps of unlike atoms among them, lowered it, and r²SCAN relaxed it to about zero stress. Such a glass can still settle further, and a deposited film can be more porous, less pure or crystalline.", "atoms_in_a_cell": {"Si": 25, "Ta": 40, "W": 35}, "in_r²SCAN_without_spin": {"density_g_cm3": 14.7, "one_cell's_rough_bulk_modulus_GPa": 240, "states_at_the_Fermi_level_per_eV_and_atom": 0.52, "mean_Bader_charges_e": {"Si": -0.92, "Ta": 0.78, "W": -0.23}}}, "over_the_hops": {"on_Ta_sites": {"substitution_energy_eV": {"count": 2, "mean": {"r²SCAN": 5.94, "PBEsol": 5.63, "RPBE": 5.93}, "r²SCAN's_range": [5.77, 6.11], "r²SCAN's_standard_error": 0.17, "methods'_agreement_beyond_0.05_eV": {"on_each_member's_sign": {"agree": 2, "disagree": 0}, "on_each_pair's_order": {"agree": 1, "disagree": 0}}}, "binding_to_the_vacancy_eV": {"count": 1, "mean": {"r²SCAN": 1.71, "PBEsol": 1.55, "RPBE": 1.67}, "methods'_agreement_beyond_0.05_eV": {"on_each_member's_sign": {"agree": 1, "disagree": 0}}}, "barrier_eV": null, "activation_over_the_host's_own_atom_eV": null}, "on_W_sites": {"substitution_energy_eV": {"count": 2, "mean": {"r²SCAN": 5.74, "PBEsol": 5.49, "RPBE": 5.81}, "r²SCAN's_range": [5.36, 6.11], "r²SCAN's_standard_error": 0.38, "methods'_agreement_beyond_0.05_eV": {"on_each_member's_sign": {"agree": 2, "disagree": 0}, "on_each_pair's_order": {"agree": 1, "disagree": 0}}}, "binding_to_the_vacancy_eV": null, "barrier_eV": null, "activation_over_the_host's_own_atom_eV": null}}, "hops": [{"hop": 1, "cell": 1, "between_sites_of": "Ta", "no_barrier": "From both sites the guest relaxed to within 1 Å of one place, so it makes no hop between them.", "no_binding": "The guest's places with and without the vacancy are 1.9 Å apart, so the difference between two sites would count as binding.", "doubts": ["At the start, the guest lies over 1 Å from its place in the hop of the host's own atom."], "substitution_energy_eV": {"r²SCAN": 5.77, "PBEsol": 5.5, "RPBE": 5.79}, "barrier_of_the_host's_own_atom_eV": {"r²SCAN": 0.47, "PBEsol": 0.41, "RPBE": 0.42}, "vacancy's_formation_energy_with_no_guest_eV": {"r²SCAN": 3.08, "PBEsol": 3.1, "RPBE": 2.87}, "in_r²SCAN": {"with_no_vacancy": {"distance_from_the_site_Å": 0.4, "neighbours": {"Si": {"count": 4, "shortest_Å": 2.67, "mean_Å": 2.89}, "Ta": {"count": 6, "shortest_Å": 2.88, "mean_Å": 3.19}, "W": {"count": 5, "shortest_Å": 3.04, "mean_Å": 3.29}}, "charge_e": 0.48, "volume_Å³": 13.2, "moment_μB": 0.0}, "at_the_start": {"neighbours": {"Si": {"count": 3, "shortest_Å": 2.82, "mean_Å": 2.9}, "Ta": {"count": 6, "shortest_Å": 2.93, "mean_Å": 3.41}, "W": {"count": 7, "shortest_Å": 2.84, "mean_Å": 3.47}}, "charge_e": 0.58, "volume_Å³": 14.7, "moment_μB": 0.0, "atoms_near": "Si -1.48 2.08 -1.20; W 1.04 2.55 -0.69; Si -0.46 -2.74 0.66; Ta 1.73 -1.55 1.80; Si 2.56 1.17 1.11; W -2.86 0.91 0.76; Ta -1.96 -1.19 2.36; W 1.73 -2.58 -1.14; Ta -2.77 -1.96 -0.45; Ta 0.02 1.33 -3.16; Ta 3.36 -0.49 -0.77; W -1.17 -1.67 -2.88"}}}, {"hop": 2, "cell": 1, "between_sites_of": "W", "no_barrier": "From both sites the guest relaxed to within 1 Å of one place, so it makes no hop between them.", "no_binding": "The guest's places with and without the vacancy are 1.9 Å apart, so the difference between two sites would count as binding.", "doubts": ["At the start, the guest lies over 1 Å from its place in the hop of the host's own atom."], "substitution_energy_eV": {"r²SCAN": 5.36, "PBEsol": 5.16, "RPBE": 5.46}, "barrier_of_the_host's_own_atom_eV": {"r²SCAN": 0.33, "PBEsol": 0.24, "RPBE": 0.26}, "vacancy's_formation_energy_with_no_guest_eV": {"r²SCAN": 2.27, "PBEsol": 2.39, "RPBE": 2.11}, "in_r²SCAN": {"with_no_vacancy": {"distance_from_the_site_Å": 0.1, "neighbours": {"Si": {"count": 3, "shortest_Å": 2.52, "mean_Å": 2.73}, "Ta": {"count": 8, "shortest_Å": 2.61, "mean_Å": 3.34}, "W": {"count": 5, "shortest_Å": 2.73, "mean_Å": 3.26}}, "charge_e": 0.43, "volume_Å³": 12.8, "moment_μB": 0.0}, "at_the_start": {"neighbours": {"Si": {"count": 3, "shortest_Å": 3.02, "mean_Å": 3.13}, "Ta": {"count": 8, "shortest_Å": 2.84, "mean_Å": 3.36}, "W": {"count": 4, "shortest_Å": 2.93, "mean_Å": 3.21}}, "charge_e": 0.52, "volume_Å³": 14.4, "moment_μB": 0.0, "atoms_near": "Ta -0.81 -0.82 -2.60; Ta -0.06 1.51 2.47; W -1.06 -1.11 2.50; Si -0.68 -2.90 0.48; W 2.09 -0.22 -2.20; W 2.26 1.84 0.88; Si -1.95 1.73 -1.60; Ta -2.73 -1.47 -0.06; Si 0.11 3.30 0.30; Ta 1.99 -2.69 -0.24; Ta 2.23 -0.50 2.46; Ta 0.49 2.41 -2.33"}}}, {"hop": 3, "cell": 2, "between_sites_of": "W", "no_barrier": "From both sites the guest relaxed to within 1 Å of one place, so it makes no hop between them.", "no_binding": "The guest's places with and without the vacancy are 1.8 Å apart, so the difference between two sites would count as binding.", "doubts": ["At the start, the guest lies over 1 Å from its place in the hop of the host's own atom."], "substitution_energy_eV": {"r²SCAN": 6.11, "PBEsol": 5.82, "RPBE": 6.17}, "barrier_of_the_host's_own_atom_eV": {"r²SCAN": 2.77, "PBEsol": 2.74, "RPBE": 2.59}, "vacancy's_formation_energy_with_no_guest_eV": {"r²SCAN": 1.08, "PBEsol": 1.14, "RPBE": 1.03}, "in_r²SCAN": {"with_no_vacancy": {"distance_from_the_site_Å": 0.2, "neighbours": {"Si": {"count": 3, "shortest_Å": 2.8, "mean_Å": 2.92}, "Ta": {"count": 8, "shortest_Å": 2.69, "mean_Å": 3.29}, "W": {"count": 4, "shortest_Å": 2.68, "mean_Å": 2.93}}, "charge_e": 0.41, "volume_Å³": 12.7, "moment_μB": 0.0}, "at_the_start": {"neighbours": {"Si": {"count": 3, "shortest_Å": 2.93, "mean_Å": 3.21}, "Ta": {"count": 9, "shortest_Å": 2.78, "mean_Å": 3.31}, "W": {"count": 3, "shortest_Å": 3.41, "mean_Å": 3.64}}, "charge_e": 0.54, "volume_Å³": 15.1, "moment_μB": 0.0, "atoms_near": "Ta 2.24 -0.52 1.56; Ta -1.58 1.93 -1.29; Si -1.66 -1.45 1.93; Ta 1.47 1.68 -2.00; Ta -3.01 -1.10 -0.41; Ta 0.62 -3.06 -0.90; Si 2.66 1.94 0.23; Ta -2.56 0.89 1.93; Si -1.48 -1.91 -2.38; W 2.27 -1.14 -2.27; Ta 0.06 -0.31 3.51"}}}, {"hop": 4, "cell": 3, "between_sites_of": "Ta", "no_barrier": "From both sites the guest relaxed to within 1 Å of one place, so it makes no hop between them.", "substitution_energy_eV": {"r²SCAN": 6.11, "PBEsol": 5.76, "RPBE": 6.07}, "binding_to_the_vacancy_eV": {"r²SCAN": 1.71, "PBEsol": 1.55, "RPBE": 1.67}, "barrier_of_the_host's_own_atom_eV": {"r²SCAN": 1.41, "PBEsol": 1.34, "RPBE": 1.25}, "vacancy's_formation_energy_with_no_guest_eV": {"r²SCAN": 2.66, "PBEsol": 2.61, "RPBE": 2.42}, "in_r²SCAN": {"with_no_vacancy": {"distance_from_the_site_Å": 0.3, "neighbours": {"Si": {"count": 5, "shortest_Å": 2.71, "mean_Å": 2.83}, "Ta": {"count": 5, "shortest_Å": 2.65, "mean_Å": 3.12}, "W": {"count": 5, "shortest_Å": 2.89, "mean_Å": 3.13}}, "charge_e": 0.46, "volume_Å³": 12.5, "moment_μB": 0.0}, "at_the_start": {"neighbours": {"Si": {"count": 5, "shortest_Å": 2.69, "mean_Å": 3.06}, "Ta": {"count": 4, "shortest_Å": 3.07, "mean_Å": 3.43}, "W": {"count": 10, "shortest_Å": 2.97, "mean_Å": 3.56}}, "charge_e": 0.59, "volume_Å³": 14.6, "moment_μB": 0.0, "atoms_near": "Si 0.84 0.93 2.38; Si -0.16 -2.74 -0.02; W -0.21 -0.72 -2.87; Si -1.25 2.01 1.94; Ta 0.35 2.24 -2.08; W -0.10 -1.84 2.58; Ta -2.31 0.88 -2.04; W 0.71 3.04 0.76; Si -3.27 -0.66 -0.12; Si -1.58 3.02 -0.59; W 2.38 0.11 -2.54; W 2.96 1.78 -0.50; Ta -2.10 -2.28 -1.74; W 2.26 -2.37 -1.48"}}}], "run_times": ["r²SCAN relaxations and elastic bands in our DFT code, for a hop into a vacancy, 6 runs (99 atoms): 19 to 38 s each on one H100.", "searches for lower electronic states, and single points in r²SCAN, PBEsol and RPBE, in our DFT code, 6 runs (99 to 100 atoms): 38 to 137 s each on one H200.", "a search for paths on the learned potential PET-MAD-S 1.6, 4 runs (99 atoms): 40 to 378 s each on 4 vCPUs (AMD EPYC, Intel Xeon).", "searches for lower electronic states, and single points in r²SCAN, PBEsol and RPBE, in our DFT code, 9 runs (99 to 100 atoms): 43 to 46 s each on one H100.", "r²SCAN relaxations in our DFT code, of a guest on the host's site, 4 runs (100 atoms): 215 to 241 s each on 8 vCPUs (AMD EPYC 9755).", "r²SCAN relaxations and elastic bands in our DFT code, for a hop into a vacancy, 2 runs (99 atoms): 36 to 38 s each on one H200.", "r²SCAN relaxation of an element's crystal in our DFT code, 3 runs (1 atoms): 8 to 11 s each on 8 vCPUs (AMD EPYC).", "PBEsol relaxation of an element's crystal in our DFT code, 3 runs (1 atoms): 7 to 8 s each on 8 vCPUs (AMD EPYC).", "RPBE relaxation of an element's crystal in our DFT code, 3 runs (1 atoms): 8 to 9 s each on 8 vCPUs (AMD EPYC)."]}